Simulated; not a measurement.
{"formula": "ZnSn3Sb4", "space_group": "R3m", "property": "plasma frequency and Fermi velocity", "method": {"name": "r²SCAN+rVV10", "program": "The DFT code and BoltzTraP2 26.3.1", "known_error": "In our tests on 28 metals, its plasma frequencies missed the measured ones by 13% in the median and were mostly too high, most of all in the magnets Fe and FeSn, at 1.7 and 2.6 times the measured."}, "notes": ["BoltzTraP2 interpolated the bands from 228 irreducible k-points. The sums over the Fermi surface are at 300 K, without spin–orbit coupling. The plasma frequency is Drude's, unscreened. All electrons are taken to have one mean free path λ, which isn't calculated. Correlations that make electrons heavier are left out."], "caution": "Some of these results are doubtful; see the notes after them.", "structure": {"cell": {"a": 4.397, "c": 50.643}, "sites": [["Zn", "3a", 0, 0, 0], ["Sn", "3a", 0, 0, 0.2532], ["Sn", "3a", 0, 0, 0.5028], ["Sn", "3a", 0, 0, 0.7312], ["Sb", "3a", 0, 0, 0.1973], ["Sb", "3a", 0, 0, 0.4237], ["Sb", "3a", 0, 0, 0.6758], ["Sb", "3a", 0, 0, 0.9453]], "relaxed_in": "r²SCAN+rVV10", "starting_structure": "a calculated one from the Alexandria database"}, "values": {"plasma_frequency_eV": 1.34, "rms_fermi_velocity_1e5_m_per_s": 3.79, "resistivity_times_mean_free_path_1e-16_ohm_m2": 108, "lowest_plasma_frequency_eV": 0.68, "highest_plasma_frequency_eV": 1.57, "resistivity_times_mean_free_path_along_best_axis_1e-16_ohm_m2": 79.5, "resistivity_times_mean_free_path_along_worst_axis_1e-16_ohm_m2": 385}, "ground_state": {"method": "r²SCAN+rVV10", "program": "dft", "energy_above_hull_meV_per_atom": 102, "magnetic_order": "none"}, "notes_on_the_results": {"notes": ["The plasma frequency is 1.57 eV in the ab plane and 0.68 along c, with a root mean square of 1.34. On their own k-mesh, these sums have 0.17 states per eV and atom at the Fermi level.", "The resistivity times λ is 79.5 × 10⁻¹⁶ Ω m² in the ab plane and 385 along c, with a harmonic mean of 108.", "In this method it has few carriers, whose number rests on a slight overlap of the bands, so these figures are only rough."]}, "run_times": {"this_property": ["r²SCAN+rVV10 single point with band energies (8 atoms, 196 k-points, bands at 33 k-points): 44 s on 4 vCPUs (Intel Xeon).", "r²SCAN+rVV10 single point with band energies, 4 runs (8 atoms, 196 k-points): from 18 s (bands at 104 k-points) to 61 s (bands at 320 k-points) on 16 vCPUs (Intel Xeon), summing to 2.6 min.", "BoltzTraP2, band interpolation and Boltzmann transport, 3 runs (8 atoms, 4 bands): from 2 s (104 irreducible k-points) to 3 s (228 irreducible k-points) on 4 vCPUs (AMD EPYC), summing to 8 s.", "Together these used 46 vCPU-minutes."]}}